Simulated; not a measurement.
{"formula": "CsReO4", "space_group": "Pnma", "property": "surface energy and band edges", "of": {"face": "(0 1 1)", "termination": "half a plane of O, with Re at 1.67 Å, half a plane of O at 1.84 Å and O at 2.22 Å beneath it as cut"}, "method": {"name": "r²SCAN on a slab, with HSE06 for the band edges that are marked so", "program": "dft", "known_error": "In our tests on ten faces, ionisation energies were on average 0.4 eV off in HSE06 and 0.8 in r²SCAN, and up to 1.1 and 1.7 too low (MgO), and seven faces' affinities 0.3 and 0.4 eV off on average, and up to 0.9 and 1.2; the surface energy is untested."}, "notes": ["The band edges are the crystal's own, and leave out the face's states in the gap.", "The cut isn't flat, but goes round some atoms.", "The cut breaks 18.0 Cs–O (3.14 to 3.57 Å) bonds per nm², for the two new faces together.", "The slab is bare and stoichiometric. A learned potential (PET-OMat) chose its cut and starting positions, from which r²SCAN relaxed it, with its middle held. A reconstruction may have been missed.", "The values leave out spin–orbit coupling.", "The remaining notes are on the crystal's structure and ground state.", "The gap in r²SCAN is typically 20 to 30% too narrow, by our tests."], "structure": {"cell": {"a": 5.719, "b": 6.04, "c": 14.295}, "sites": [["Cs", "4c", 0.0267, 0.25, 0.1286], ["Re", "4c", 0.4543, 0.25, 0.882], ["O", "4c", 0.1266, 0.25, 0.5187], ["O", "4c", 0.1615, 0.25, 0.9136], ["O", "8d", 0.0134, 0.0163, 0.6836]], "relaxed_in": "r²SCAN", "starting_structure": "a calculated one from the Materials Project", "slab": {"atoms": 72, "thickness_A": 16.7, "surface_cell": {"a": 5.72, "b": 15.52, "gamma": 90.0}}}, "values": {"surface_energy_J_per_m2": 0.2, "ionisation_energy_eV": 8.9, "electron_affinity_eV": 3.96, "ionisation_energy_hse06_eV": 9.68, "electron_affinity_hse06_eV": 3.66, "gap_at_face_eV": 4.46, "filled_surface_states_above_valence_top_eV": 0.48, "tensile_surface_stress_averaged_over_directions_N_per_m": 0.0, "outer_atoms_move_out_from_slab_middle_A": {"O": -0.16}}, "ground_state": {"method": "r²SCAN", "program": "dft", "energy_above_hull_meV_per_atom": 0, "magnetic_order": "none"}, "notes_on_the_results": {"notes": ["Another cut of this face gives 0.17 J/m²."]}, "run_times": {"this_property": ["The learned potential PET-OMat, first guess at the structure, which DFT may not use (24 atoms): 12 s on 4 vCPUs (AMD EPYC).", "The learned potential PET-OMat, screening and relaxations of candidate slabs, 3 runs (at most 128 atoms): from 3.0 min (1 face) to 8.9 min (12 faces) on 16 vCPUs (Intel Xeon), summing to 16 min.", "r²SCAN relaxation in a fixed cell, 12 runs (cell with vacuum): from 12 s (48 atoms, 9 k-points, 5 steps) to 1.8 min (72 atoms, 6 k-points, 5 steps) on 16 vCPUs, summing to 8.5 min.", "r²SCAN single point, 11 runs: from 8 s (24 atoms, 6 k-points, cell with vacuum) to 70 s (48 atoms, 3 k-points, cell with vacuum) on 4 vCPUs, summing to 7.0 min.", "r²SCAN single point, 10 runs (cell with vacuum): from 14 s (48 atoms, 16 k-points) to 2.2 min (72 atoms, 8 k-points) on 16 vCPUs, summing to 8.2 min.", "r²SCAN single point with band energies, 6 runs (cell with vacuum): from 22 s (48 atoms, 16 k-points, bands at 22 k-points) to 76 s (72 atoms, 8 k-points, bands at 18 k-points) on 16 vCPUs, summing to 5.5 min.", "r²SCAN single point with band energies, 2 runs (24 atoms, bands at 1 k-point): 20 s (12 k-points) and 22 s (18 k-points) on 4 vCPUs (Intel Xeon).", "HSE06 single point with band energies (24 atoms, 12 k-points, bands at 3 k-points): 43 s on 16 vCPUs (Intel Xeon).", "HSE06 single point, 6 runs (cell with vacuum): from 26 s (24 atoms, 6 k-points) to 55 s (48 atoms, 3 k-points) on 16 vCPUs, summing to 4.5 min.", "Together these used 12 vCPU-hours.", "These runs were for 6 cuts of its faces together."]}}